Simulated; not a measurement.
{"formula": "KAuF6", "space_group": "R-3m", "property": "Mössbauer parameters", "of": {"nucleus": "197Au"}, "method": {"name": "r²SCAN", "program": "dft", "known_error": "Those of linear gold(I) were 11 to 38% too small, and those of square-planar gold(III) up to 1.9 mm/s off, most of all where the measured one is near zero."}, "notes": ["Spin–orbit coupling is left out, which can move the gradients at and beside Au. In our tests it moved some heavy elements' by next to nothing, and Bi's in Bi₂Se₃ by over half.", "The remaining notes are on the crystal's structure and ground state.", "A real form can lie above another if it is made at high pressure or temperature. DFT can also misrank two forms, as r²SCAN puts rutile above anatase, and hcp Co above bcc.", "In our tests on compounds of Rh, Ir, Pd, Pt or Au with oxygen or a halogen, the gap in r²SCAN was typically 30 to 50% narrower than HSE06's, which may itself be too wide."], "caution": "The crystal's structure or ground state is in some doubt; see the notes after the results.", "values": {"sites": {"Au": {"isomer_shift_mm_per_s": null, "quadrupole_splitting_mm_per_s": 0.06, "Vzz_1e21_V_per_m2": 0.59, "asymmetry": 0, "Vzz_axis": "along c"}}}, "structure": {"cell": {"a": 7.596, "c": 7.254}, "sites": [["K", "3a", 0, 0, 0], ["Au", "3b", 0, 0, 0.5], ["F", "18h", 0.1157, 0.8843, 0.659]], "relaxed_in": "r²SCAN", "starting_structure": "a measured one from the Crystallography Open Database"}, "ground_state": {"method": "r²SCAN", "program": "dft", "energy_above_hull_meV_per_atom": 6, "magnetic_order": "none"}, "notes_on_the_results": {"notes": ["The parameters are for atoms at rest. Velocities are for the γ ray of 77.3 keV. The splitting has the sign of eQVzz, for the ground level's tabulated quadrupole moment Q of +547 mb (Stone, IAEA, INDC(NDS)-0833, 2021).", "At Au the isomer shift comes out as +0.69 mm/s.", "By Löwdin's projections in the DFT code, Au's d orbitals hold 8.22 electrons, and dxy + dx²−y² − (dxz + dyz)/2 − dz² is +0.06, with z along the axis of Vzz. These counts move charge from anions to cations, so they compare only between sites with like neighbours, and to about 0.03 electron. A positive imbalance makes Vzz more positive, but uneven p orbitals, which aren't counted, often outweigh it.", "The isomer shift is against a source in Pt, from the density at the nucleus by a straight line that is fitted to the measured shifts of 12 sites. It misses those by nearly a fifth of their range, so the shift isn't given as a value.", "The remaining notes are on the crystal's structure and ground state.", "The crystal lies 6 meV per atom above another structure of this formula, one from our own calculations in space group R-3."]}, "run_times": {"this_property": ["r²SCAN single point with electric field gradients (8 atoms, 320 k-points): 13 s on 4 vCPUs (Intel Xeon).", "r²SCAN single point (8 atoms, 320 k-points): 7 s on 4 vCPUs (AMD EPYC).", "Together these used 80 vCPU-seconds."]}}